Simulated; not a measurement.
{"formula": "Gd2B4O9", "space_group": "P-1", "property": "orbital make-up of the electronic states", "method": {"name": "r²SCAN, with Löwdin's projections of the states", "program": "our DFT code", "known_error": "In our tests on 61 crystals, our DFT code and VASP agreed within 0.05 eV on a centre and 1 point on a share nine times in ten, but another choice of orbitals often changes a share by 10 to 60% of itself, and typically moves a centre by 0.1 eV, or by 0.3 for an early metal's d and 0.7 for a metal's p."}, "notes": ["Our DFT code projects the states on free atoms' orbitals, made orthogonal by Löwdin's method, and our own script averages over energy, so counts and shares are approximate.", "A shell's centre is the mean energy of the middle 80% of its filled states, over all its element's atoms, and its marks are the means around their 10% and 90% points. Its count includes its share of the bonds, so a formally empty shell has one too.", "What a shell has below the lowest energy that is counted, as in the 2s bands of N, O and F, is left out, so its count can be short.", "r²SCAN puts Gd's filled 4f states about 3 eV too high, and its empty ones too low.", "Energies are from the valence-band top, and states are counted down to −12 eV. A shell may have gaps between its marks, so its centre is a mean and needn't be a level. Weight in a distant band can pull a mark far out, and the centre too.", "The shares of the highest filled and the lowest empty state are means over any states that are degenerate with them. Those within 0.3 eV can differ, since a flatter band nearby can outweigh that state.", "The rest of the states lies in shells that aren't named, such as most elements' outer s, or in no orbital, as between the atoms. Most metals' empty p shells aren't projected on, so their neighbours' counts and shares take in part of that weight.", "The d shell of Gd is wide enough to take in part of the neighbours' states, so its weight in the filled states can be too high.", "These states are calculated without spin–orbit coupling, which would split Gd 4f.", "The remaining notes are on the crystal's structure and ground state.", "The measured crystal that matches it was made under high pressure, and may be only metastable at normal pressure.", "The gap in r²SCAN is typically 20 to 30% too narrow, by our tests.", "r²SCAN can choose the wrong magnetic order, or give one to a crystal that really has none."], "caution": "The crystal's structure or ground state is in some doubt; see the notes after the results.", "values": {"filled_shells": {"Gd 5d": {"electrons_per_atom": 1.1, "centre_eV": -2.82, "lower_mark_eV": -5.8, "upper_mark_eV": -0.8}, "Gd 4f": {"electrons_per_atom": 7.1, "centre_eV": -2.43, "lower_mark_eV": -2.7, "upper_mark_eV": -1.9}, "B 2p": {"electrons_per_atom": 1.0, "centre_eV": -5.34, "lower_mark_eV": -7.8, "upper_mark_eV": -2.7}, "O 2p": {"electrons_per_atom": 4.9, "centre_eV": -2.94, "lower_mark_eV": -6.9, "upper_mark_eV": -0.6}}, "shares_within_0.3_eV_of_the_valence_band_top_percent": {"O 2p": 93, "Gd 4f": 2, "Gd 5d": 2, "B 2p": 1, "the rest": 1}, "shares_within_0.3_eV_of_the_conduction_band_bottom_percent": {"Gd 4f": 98, "Gd 5d": 1, "O 2p": 1, "the rest": 1}, "shares_of_the_highest_filled_state_percent": {"O 2p": 95, "Gd 4f": 2, "Gd 5d": 1, "the rest": 1}, "shares_of_the_lowest_empty_state_percent": {"Gd 4f": 98, "Gd 5d": 1, "the rest": 1}}, "structure": {"cell": {"a": 6.2, "b": 6.482, "c": 7.522, "alpha": 102.28, "beta": 97.06, "gamma": 102.55}, "sites": [["Gd", "2i", 0.0475, 0.0917, 0.2847], ["Gd", "2i", 0.3868, 0.6774, 0.3586], ["B", "2i", 0.1264, 0.3566, 0.6527], ["B", "2i", 0.1617, 0.6786, 0.9256], ["B", "2i", 0.2296, 0.3345, 0.981], ["B", "2i", 0.4949, 0.1487, 0.188], ["O", "2i", 0.0051, 0.7855, 0.0177], ["O", "2i", 0.0412, 0.5359, 0.7485], ["O", "2i", 0.0768, 0.8159, 0.4425], ["O", "2i", 0.2615, 0.2642, 0.7908], ["O", "2i", 0.2728, 0.5691, 0.0388], ["O", "2i", 0.2787, 0.4062, 0.5255], ["O", "2i", 0.3135, 0.864, 0.8805], ["O", "2i", 0.3604, 0.2818, 0.1401], ["O", "2i", 0.4337, 0.0482, 0.3226]], "relaxed_in": "r²SCAN", "starting_structure": "a measured one from the Crystallography Open Database"}, "ground_state": {"method": "r²SCAN", "program": "our DFT code", "energy_above_hull_meV_per_atom": 0, "magnetic_order": "antiferromagnetic", "kind_of_order_is_decided_in_this_method": false}, "notes_on_the_results": {"notes": ["The remaining notes are on the crystal's structure and ground state.", "The magnetic order is undecided, since the lowest states are too close to rank with confidence.", "The gap depends on the order: in r²SCAN and on the same k-points, another state, with a net moment of 7.0 μB per formula unit, has a gap that is 0.05 eV narrower."]}, "run_times": {"this_property": ["Our DFT code, r²SCAN single point with density of states (30 atoms, 80 k-points, 720-point k-mesh for the density of states, spin-polarised): 5.9 min on 16 vCPUs (AMD EPYC)."]}}